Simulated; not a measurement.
{"formula": "YScMg3", "space_group": "P-1", "property": "orbital make-up of the electronic states", "method": {"name": "r²SCAN, with Löwdin's projections of the states", "program": "our DFT code", "known_error": "In our tests on 61 crystals, our DFT code and VASP agreed within 0.05 eV on a centre and 1 point on a share nine times in ten, but another choice of orbitals often changes a share by 10 to 60% of itself, and typically moves a centre by 0.1 eV, or by 0.3 for an early metal's d and 0.7 for a metal's p."}, "notes": ["Our DFT code projects the states on free atoms' orbitals, made orthogonal by Löwdin's method, and our own script averages over energy, so counts and shares are approximate.", "A shell's centre is the mean energy of the middle 80% of its filled states, over all its element's atoms, and its marks are the means around their 10% and 90% points. Its count includes its share of the bonds, so a formally empty shell has one too.", "Energies are from the Fermi level, and states are counted down to −17 eV. A shell may have gaps between its marks, so its centre is a mean and needn't be a level. Weight in a distant band can pull a mark far out, and the centre too.", "Densities of states are of both spins, and are converged to about 5%, except beside narrow peaks and in dips. Those at the Fermi level are averaged over about 0.1 eV, so beside a steep edge they take in its tail.", "The rest of the states lies in shells that aren't named, such as most elements' outer s, or in no orbital, as between the atoms. Most metals' empty p shells aren't projected on, so their neighbours' counts and shares take in part of that weight.", "The d shells of Y and Sc are wide enough to take in part of the neighbours' states, so their weight in the filled states and at the Fermi level can be too high."], "caution": "The crystal's structure or ground state is in some doubt; see the notes after the results.", "values": {"filled_shells": {"Y 4d": {"electrons_per_atom": 2.7, "centre_eV": -1.14, "lower_mark_eV": -3.0, "upper_mark_eV": -0.2}, "Sc 3d": {"electrons_per_atom": 2.1, "centre_eV": -0.91, "lower_mark_eV": -2.6, "upper_mark_eV": -0.1}}, "states_at_the_fermi_level_per_eV_per_atom": 0.79, "mean_states_per_eV_per_atom_in_ranges_from_the_fermi_level": {"−1.5 to 0 eV": 0.75, "−0.3 to 0 eV": 0.87, "0 to 0.3 eV": 0.75, "0 to 1.5 eV": 0.89}, "shares_at_the_fermi_level_percent": {"Sc 3d": 37, "Y 4d": 34, "the rest": 28}, "states_at_the_fermi_level_per_eV_per_atom_of_its_element": {"Y 4d": 1.36, "Sc 3d": 1.48}}, "structure": {"cell": {"a": 6.031, "b": 6.4, "c": 7.039, "alpha": 73.99, "beta": 73.63, "gamma": 89.64}, "sites": [["Y", "2i", 0.2221, 0.3979, 0.331], ["Sc", "2i", 0.3634, 0.8334, 0.93], ["Mg", "2i", 0.0244, 0.975, 0.255], ["Mg", "2i", 0.2215, 0.3726, 0.8539], ["Mg", "2i", 0.3662, 0.8142, 0.4719]], "relaxed_in": "r²SCAN", "starting_structure": "a calculated one from the Alexandria database"}, "ground_state": {"method": "r²SCAN", "program": "our DFT code", "energy_above_hull_meV_per_atom": 80, "magnetic_order": "ferromagnetic", "kind_of_order_is_decided_in_this_method": false}, "notes_on_the_results": {"notes": ["Within 1.5 eV of the Fermi level the density of states, per eV and atom and averaged over about 0.1 eV, is highest (1.09) at +0.95 eV. Within 1.5 eV of the Fermi level it is lowest (0.51) at the lower end of that range.", "The remaining notes are on the crystal's structure and ground state.", "The magnetic order is undecided, since the lowest states are too close to rank with confidence. DFT often gives a metal weak moments that the real one lacks, so this one's may not be real."]}, "run_times": {"this_property": ["Our DFT code, r²SCAN single point with density of states (10 atoms, 6×6×6 k-mesh, 1,320-point k-mesh for the density of states, spin-polarised): 2.3 min on 16 vCPUs (AMD EPYC)."]}}